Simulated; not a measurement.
{"formula": "Sr2ZnIrO6", "space_group": "I4/m", "property": "electronic permittivity and Born charges", "method": {"name": "HSE06 perturbation theory, with the ions held, on the structure from r²SCAN, in its magnetic order", "program": "dft", "known_error": "In our tests of HSE06 on 15 magnetic insulators, beside four in which it gave no value or didn't finish, the electronic permittivity was typically 6% from the measured one, and no crystal's mean error was much over 10%, except in two compounds of Eu, whose values were 20 and 51% too high, but no tested crystal had a moment on a 4d or 5d metal."}, "notes": ["The indices and the reflectance, at normal incidence, hold well below the gap and above the vibrations, and the polarisability is by Clausius and Mossotti's relation. A single permittivity is a mean over directions, and the single index and the reflectance follow from the mean electronic permittivity. The principal indices are listed lowest first, and the birefringence is their spread.", "Tensors have x along a and y in the plane of a and b, and a Born tensor is that of the atom at its site's listed position, with a row for each direction of the field. An element's sites are numbered in the structure's order.", "The structure's stability wasn't tested in HSE06.", "The values leave out spin–orbit coupling.", "The remaining notes are on the crystal's structure and ground state.", "The magnetic orders were compared without spin–orbit coupling, which is strong on Ir, and can change which is lowest.", "r²SCAN can choose the wrong magnetic order, or give one to a crystal that really has none."], "caution": "Some of these results are doubtful; see the notes after them.", "values": {"electronic_permittivity": 5.58, "refractive_index": 2.36, "principal_refractive_indices": [2.357, 2.357, 2.374], "birefringence": 0.017, "reflectance_below_the_gap": 0.164, "electronic_polarisability_Å3_per_formula_unit": 17.8, "electronic_permittivity_tensor": [[5.55, 0, 0], [0, 5.55, 0], [0, 0, 5.64]], "born_charges_e": [{"site": "Sr", "mean": 2.54, "tensor": [[2.48, -0.1, 0], [0.1, 2.48, 0], [0, 0, 2.66]]}, {"site": "Zn", "mean": 3.62, "tensor": [[3.62, 0.39, 0], [-0.39, 3.62, 0], [0, 0, 3.62]]}, {"site": "Ir", "mean": 6.73, "tensor": [[6.77, -0.19, 0], [0.19, 6.77, 0], [0, 0, 6.65]]}, {"site": "O1", "mean": -2.55, "tensor": [[-1.72, -0.06, 0], [0.06, -1.72, 0], [0, 0, -4.21]]}, {"site": "O2", "mean": -2.58, "tensor": [[-3.49, -1.15, 0], [-1.21, -2.46, 0], [0, 0, -1.79]]}]}, "structure": {"cell": {"a": 5.543, "c": 8.038}, "sites": [["Sr", "4d", 0, 0.5, 0.25], ["Zn", "2a", 0, 0, 0], ["Ir", "2b", 0, 0, 0.5], ["O", "4e", 0, 0, 0.2597], ["O", "8h", 0.2147, 0.3015, 0]], "relaxed_in": "r²SCAN", "starting_structure": "a calculated one from the Open Quantum Materials Database"}, "ground_state": {"method": "r²SCAN", "program": "dft", "energy_above_hull_meV_per_atom": 0, "magnetic_order": "antiferromagnetic"}, "notes_on_the_results": {"notes": ["Where the gap without exact exchange is narrow or closed, as it is here, HSE06's electronic permittivity can be far off.", "The remaining notes are on the crystal's structure and ground state.", "Without a U, the gap in r²SCAN of a compound with moments on an open d shell can be several times too narrow."]}, "run_times": {"this_property": ["HSE06 single point (20 atoms, 36 k-points, spin-polarised): 18 s on 16 vCPUs (AMD EPYC).", "HSE06 DFPT permittivity and Born charges with their ground state (20 atoms, 36 k-points, further k-points of its own for the field's response, spin-polarised): 7.8 min on 32 vCPUs (AMD EPYC).", "Together these used 4.2 vCPU-hours."]}}